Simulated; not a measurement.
{"formula": "CaIrIn6", "space_group": "P4/mmm", "property": "relaxed structure and formation energy", "method": {"name": "r²SCAN", "program": "dft", "known_error": "On alloys and other crystals with few anions or none in our tests, it missed measured formation enthalpies by 0.05 eV per atom and volumes by 1.5% on average. Its competing phases and elements may have used any of our builds. Put on one zero, their energies agreed within 0.13 meV per atom in nine of ten, but about one magnetic run in fifty ended in another state."}, "notes": ["A learned potential took the relaxation's first steps, and DFT finished it. No distortion of lower symmetry was looked for, except any that an order of spins or orbitals brings, so the crystal may be unstable against one.", "The values with spin–orbit coupling rest on a further run, with no atom moved. All the others leave it out.", "The hull is built from a list of measured and predicted phases of these elements, in the same method. Most of those were relaxed by a learned potential and then loosely by DFT, which in a few left the potential's cell as it was.", "In our tests the cohesive energies of 22 transition metals missed by 0.4 eV per atom on average, and a compound carries its elements' errors in proportion.", "The states at the Fermi level are averaged over about 0.1 eV.", "A label such as In1 counts that element's sites, in the structure's order.", "The formation energy is relative to fcc Ca, fcc Ir and tetragonal In.", "Our list of phases has no other structure of this formula, so none was compared."], "structure": {"cell": {"a": 4.544, "c": 9.731}, "sites": [["Ca", "1a", 0, 0, 0], ["Ir", "1b", 0, 0, 0.5], ["In", "2h", 0.5, 0.5, 0.1417], ["In", "4i", 0, 0.5, 0.3409]], "relaxed_in": "r²SCAN", "before_relaxation": {"source": "a guess, made by putting other elements into a known structure and scaling its cell", "space_group": "P4/mmm", "cell": {"a": 4.654, "c": 9.316}, "sites": [["Ca", "1a", 0, 0, 0], ["Ir", "1b", 0, 0, 0.5], ["In", "2h", 0.5, 0.5, 0.1485], ["In", "4i", 0, 0.5, 0.3416]]}}, "values": {"formation_energy_eV_per_atom": -0.314, "energy_above_hull_meV_per_atom": 53, "cohesive_energy_eV_per_atom": 3.26, "band_gap_eV": 0.0, "states_at_fermi_level_per_eV_per_atom": 0.36, "unenhanced_sommerfeld_coefficient_mJ_per_K2_per_mol_of_atoms": 0.86, "density_g_per_cm3": 7.61, "volume_Å3_per_atom": 25.12, "magnetic_order": "none", "formation_energy_with_spin_orbit_eV_per_atom": -0.313, "band_gap_with_spin_orbit_eV": 0.0, "states_at_fermi_level_with_spin_orbit_per_eV_per_atom": 0.38, "dimensions_of_bonding": 3, "is_polar": false, "nearest_neighbours_Å": {"Ir–In": 2.75, "In–In": 2.76, "Ca–In": 3.5}, "neighbours": {"Ca": "16 In (8 at 3.50 and 8 at 4.02 Å)", "Ir": "8 In at 2.75 Å [cube]", "In1": "5 In (1 at 2.76 and 4 at 2.99 Å) and 4 Ca at 3.50 Å", "In2": "2 Ir at 2.75 Å, 7 In (2 at 2.99, 1 at 3.10 and 4 at 3.21 Å) and 2 Ca at 4.02 Å"}, "lowest_mixture_of_other_formulas": [{"formula": "Ir2In9", "space_group": "P2_1/c", "share_of_atoms": 0.458, "formation_energy_eV_per_atom": -0.212, "structure_is_by_analogy": true}, {"formula": "CaIrIn5", "space_group": "P4/mmm", "share_of_atoms": 0.292, "formation_energy_eV_per_atom": -0.415, "structure_is_from": "OQMD"}, {"formula": "CaIn2", "space_group": "P6_3/mmc", "share_of_atoms": 0.25, "formation_energy_eV_per_atom": -0.594, "structure_is_from": "the Materials Project"}], "energy_above_that_mixture_meV_per_atom": 53}, "notes_on_the_results": {"notes": ["No moments survive from a start with parallel spins."]}, "run_times": {"relaxation_and_ground_state": ["The learned potential PET-MAD, first guess at the structure, which DFT may not use (8 atoms): 11 s on 4 vCPUs (AMD EPYC).", "r²SCAN single point, 4 runs (8 atoms): from 7 s (192 k-points, light settings) to 13 s (432 k-points) on 4 vCPUs (AMD EPYC), summing to 42 s.", "r²SCAN relaxation (8 atoms, 192 k-points, 4 steps): 17 s on 4 vCPUs (AMD EPYC).", "r²SCAN single point with band energies (8 atoms, 216 k-points, bands at 121 k-points): 21 s on 4 vCPUs (AMD EPYC).", "r²SCAN single point with density of states (8 atoms, 147 k-points, 1,176-point k-mesh for the density of states): 16 s on 4 vCPUs (AMD EPYC).", "r²SCAN+SOC single point with density of states (8 atoms, 147 k-points, 1,176-point k-mesh for the density of states): 19 s on 16 vCPUs (AMD EPYC).", "Together these used 12 vCPU-minutes."]}}